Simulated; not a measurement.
{"formula": "Mn2HfSnO6", "space_group": "R3", "property": "spontaneous polarisation and its reversal", "method": {"name": "r²SCAN+U (U = 1.7 eV on Mn), by the Berry phase along a path from a relaxed non-polar structure, at 0 K", "program": "The DFT code, with our own scripts for that structure, the path, the branch and the barrier", "known_error": "In our tests on 22 ferroelectric phases, the polarisation at 0 K was typically 28% from the one measured at finite temperature and usually too high, by half or more in all five with barriers under 5 meV per atom. At worst it was 6.6 times the measured one in SrBi₂Ta₂O₉ and 3.5 times in Sn₂P₂S₆, or 1.9 and 2.3 times other published values, which we took up only after seeing those misses. No measurement tests the barrier or the field."}, "notes": ["The polarisation is the change from the reference, a non-polar structure halfway to the reversed crystal, on the one branch that the Berry phase follows over 6 points of a path from there to the crystal, which are interpolated and not relaxed. It is the charge that this route carries, and one that moves other atoms, or turns whole molecules, can give another size or the opposite sign.", "The reference was relaxed with its symmetry held, and is given with its own axes, origin and order of sites.", "The shifts of the crystal's sites run from the reference to the crystal, and are measured from the mean of the O atoms.", "The ideal field comes from the path's steepest slope of the energy against the polarisation, with the whole crystal turning over at once. Real crystals switch at far lower fields, by moving the walls between domains, if they don't break down first.", "Of six far references that were found, DFT was given only the two that a learned potential, PET-OMat, chose after relaxing each itself. No value here is the potential's.", "References were sought only in the crystal's primitive cell. An antipolar order that needs a larger cell wasn't tried, and could lie far lower, even below the crystal.", "Where a cation has a lone pair, as Pb, Bi and Sn can, r²SCAN can greatly overstate the polar distortion, as it did in PbTiO₃ and Sn₂P₂S₆.", "The values leave out spin–orbit coupling.", "The remaining notes are on the crystal's structure and ground state.", "In our tests on oxides of divalent Mn or Ni, the gap in r²SCAN with a U was mostly too narrow, by up to 1.8 eV.", "r²SCAN+U can choose the wrong magnetic order, or give one to a crystal that really has none."], "caution": "Some of these results are doubtful; see the notes after them.", "values": {"spontaneous_polarisation_μC_per_cm2": 55.9, "switching_barrier_upper_bound_meV_per_atom": 30.3, "polar_well_depth_upper_bound_meV_per_atom": 24.3, "ideal_switching_field_upper_bound_MV_per_cm": 23.1, "its_components_along_the_axes_μC_per_cm2": {"c": 55.9}, "quanta_between_branches_μC_per_cm2": {"c": 191}, "shifts_along_the_polarisation_Å": {"Mn1": 0.22, "Mn2": 1.06, "Hf": 0.2, "Sn": 0.17, "O1": -0.07, "O2": 0.07}, "reference_band_gap_eV": 2.93, "reference_energy_above_the_crystal_meV_per_atom": 24.3, "reference_structure": {"space_group": "R-3", "cell": {"a": 5.422, "c": 14.258}, "sites": [["Mn", "6c", 0, 0, 0.2191], ["Hf", "3a", 0, 0, 0], ["Sn", "3b", 0, 0, 0.5], ["O", "18f", 0.0096, 0.3814, 0.7553]]}}, "structure": {"cell": {"a": 5.393, "c": 14.23}, "sites": [["Mn", "3a", 0, 0, 0], ["Mn", "3a", 0, 0, 0.4967], ["Hf", "3a", 0, 0, 0.2174], ["Sn", "3a", 0, 0, 0.7154], ["O", "9b", 0.0494, 0.6961, 0.2873], ["O", "9b", 0.0486, 0.3509, 0.7862]], "relaxed_in": "r²SCAN+U (U = 1.7 eV on Mn)", "starting_structure": "a calculated one from the Alexandria database"}, "ground_state": {"method": "r²SCAN+U", "program": "dft", "energy_above_hull_meV_per_atom": 21, "magnetic_order": "ferrimagnetic"}, "notes_on_the_results": {"notes": ["The path has a hump, 55% of the way from the crystal to the reference. It may be far smaller or absent on a better path, and another route could be easier. Without the hump, the barrier would be the reference's own height.", "The path has a gap at every point that was calculated.", "Another reference, in space group R32, lies 347 meV per atom above the crystal. It gives no polarisation, since it came out with no gap, or one under 0.15 eV, which in a magnet may be a failing of the calculation.", "The search went on to far references, which take a large shear, or a shift of over 1.2 Å for some atom or 0.56 Å as a root mean square. Their paths' values are printed only for comparison, since a real crystal may well not switch by so long a route.", "A far one, in space group R-3m, lies 336 meV per atom above the crystal. Its unrelaxed path's barrier is 336 meV per atom, and it carries 55.9 μC/cm².", "A far one, in space group C2/m, lies 347 meV per atom above the crystal. Its unrelaxed path's barrier is 347 meV per atom, and it carries 7.7 μC/cm².", "The remaining notes are on the crystal's structure and ground state.", "Its opposed Mn moments are equal, as in an antiferromagnet, and it counts as ferrimagnetic only because no symmetry relates their sites."]}, "run_times": {"this_property": ["r²SCAN+U relaxation, 5 runs (10 atoms, spin-polarised): from 12 s (108 k-points, 6 steps) to 29 s (100 k-points, 8 steps) on 16 vCPUs (Intel Xeon), summing to 93 s.", "r²SCAN+U relaxation (10 atoms, 108 k-points, spin-polarised, 9 steps): 60 s on 4 vCPUs (Intel Xeon).", "r²SCAN+U single point, 2 runs (10 atoms, 7×7×7 k-mesh, spin-polarised): 32 to 42 s each on 4 vCPUs (Intel Xeon).", "r²SCAN+U single point, 2 runs (10 atoms, spin-polarised): 14 s (288 k-points) and 26 s (9×9×9 k-mesh) on 16 vCPUs (Intel Xeon).", "r²SCAN+U single point with band energies, 9 runs (10 atoms, spin-polarised): from 8 s (7×7×7 k-mesh, bands at 7 k-points) to 1.9 min (9×9×9 k-mesh, bands at 1,171 k-points) on 16 vCPUs, summing to 4.9 min.", "r²SCAN+U single point with band energies (10 atoms, 7×7×7 k-mesh, bands at 3 k-points, spin-polarised): 30 s on 4 vCPUs (Intel Xeon).", "r²SCAN+U single point with Berry-phase polarisation, 17 runs (10 atoms, spin-polarised): from 18 s (5×5×5 k-mesh) to 41 s (6×6×6 k-mesh) on 4 vCPUs (Intel Xeon), summing to 8.2 min.", "r²SCAN+U single point with Berry-phase polarisation, 8 runs (10 atoms, 6×6×6 k-mesh, spin-polarised): 14 to 52 s each on 16 vCPUs (Intel Xeon), summing to 3.9 min.", "The learned potential PET-OMat, screening of polarisation-switching paths (10 atoms, 6 paths): 27 s on 4 vCPUs (Intel Xeon).", "Together these used 3.7 vCPU-hours."]}}